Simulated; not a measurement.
{"formula": "NaLiPaI6", "space_group": "P-31c", "property": "electric field gradients and quadrupole couplings", "method": {"name": "r²SCAN+rVV10", "program": "dft", "known_error": "In our tests on 74 crystals, none a known magnet or with a U, 83 quadrupole couplings lay typically 10% from the measured ones, but small ones can be far off, and in four salts with nearly degenerate d orbitals Fe's Mössbauer splittings were mostly 1.6 to 3 times too large."}, "notes": ["The gradients are for atoms at rest. Vzz is the tensor's principal value of largest size. A coupling is the size of eQVzz/h, for the isotope's tabulated quadrupole moment Q (Stone, IAEA, INDC(NDS)-0833, 2021).", "Spin–orbit coupling is left out, which can move the gradients at and beside Pa and I. In our tests it moved some heavy elements' by next to nothing, and Bi's in Bi₂Se₃ by over half.", "The gradients are those of the magnetic state, whose order, uneven filling of the orbitals or slight distortion can give a site a gradient or an asymmetry that the structure's symmetry forbids. Where it makes a site's atoms differ, the largest is given. An NQR line leaves out the hyperfine field of that order, which would split it.", "The remaining notes are on the crystal's structure and ground state.", "Few compounds of Pa have been made, so a missing competing phase is likelier than usual.", "A partly filled 5f shell has several states in r²SCAN, and a calculation can end in one that is up to 0.1 eV per atom above the lowest, with another gap and another ranking of the magnetic orders.", "r²SCAN puts the filled 5f levels of protactinium too high and the empty ones too low, so the real gap may be much wider than r²SCAN's, as it was by 1.5 to 2 eV in our tests of three dioxides.", "With spin–orbit coupling a gap in r²SCAN+rVV10 is usually too narrow, so it needn't be nearer the real one than the gap without.", "r²SCAN+rVV10 can choose the wrong magnetic order, or give one to a crystal that really has none."], "caution": "Some of these results are doubtful; see the notes after them.", "values": {"sites": {"Na": {"Vzz_1e21_V_per_m2": -0.039, "asymmetry": 0.0, "isotope": "23Na", "quadrupole_coupling_size_MHz": 0.098, "highest_NQR_line_MHz": 0.049}, "Li": {"Vzz_1e21_V_per_m2": -0.005, "asymmetry": 0.0, "isotope": "7Li", "quadrupole_coupling_size_MHz": 0.005, "highest_NQR_line_MHz": 0.0025}, "Pa": {"Vzz_1e21_V_per_m2": null}, "I": {"Vzz_1e21_V_per_m2": -12.4, "asymmetry": 0.94, "Vzz_axis": "at 81° to its shortest bond (to Li)", "isotope": "127I", "quadrupole_coupling_size_MHz": 207, "highest_NQR_line_MHz": 55.2}}}, "structure": {"cell": {"a": 7.545, "c": 14.092}, "sites": [["Na", "2b", 0, 0, 0], ["Li", "2c", "1/3", "2/3", 0.25], ["Pa", "2d", "2/3", "1/3", 0.25], ["I", "12i", 0.0043, 0.3502, 0.1268]], "relaxed_in": "r²SCAN+rVV10", "starting_structure": "a calculated one from the Alexandria database"}, "ground_state": {"method": "r²SCAN+rVV10", "program": "dft", "energy_above_hull_meV_per_atom": 12, "magnetic_order": "antiferromagnetic", "kind_of_order_is_decided_in_this_method": false}, "notes_on_the_results": {"notes": ["In 10²¹ V/m², Vzz comes out as −0.17 (asymmetry 0.00) at Pa. That isn't given as a value, since the f shell may be partly filled, and this calculation can't be relied on for which of its orbitals are filled.", "By Löwdin's projections, I's p orbital along the axis of Vzz holds 1.84 electrons, and the two across it 1.76 each on average. These counts move charge from anions to cations, so they compare only between sites with like neighbours, and to about 0.03 electron. In our tests an imbalance of under 0.2 electron followed the gradient poorly.", "Where the asymmetry is near 1, Vzz's sign and axis say little.", "The remaining notes are on the crystal's structure and ground state.", "The ground state's moments on protactinium are the spins alone, without the orbital moments that spin–orbit coupling brings. The real moments on protactinium, and their order, may be quite different, or they may vanish.", "The magnetic order is undecided, since the lowest states are too close to rank with confidence. The spins lie 7.5 Å or more apart and hardly couple, so they would be paramagnetic at all but the lowest temperatures."]}, "run_times": {"this_property": ["r²SCAN+rVV10 single point with electric field gradients (18 atoms, 75 k-points, spin-polarised): 83 s on 16 vCPUs (Intel Xeon).", "r²SCAN+rVV10 single point (18 atoms, 75 k-points, spin-polarised): 97 s on 16 vCPUs (Intel Xeon).", "Together these used 48 vCPU-minutes."]}}